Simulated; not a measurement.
{"reaction": "TeH(NCO) → Te + HNCO", "what": "Reductive elimination of H–NCO from hydrido(isocyanato)tellurium, in the gas", "ligands": {"NCO": "isocyanato"}, "about": "Each species is calculated as one uncharged molecule in vacuum, in its lowest form found, whatever its form in a real solid, liquid or vapour. Molecules are chosen to fill series, and some have never been made.", "series": ["Reductive elimination of H–NCO from MH(NCO), in the gas", "Reductive elimination of H–X from TeHX, in the gas"], "method": {"program": "The DFT code, in Gaussian basis sets, with all electrons and scalar relativity (X2C).", "structures": "Shapes, conformers and spins were searched with the learned potential OrbMol-v2. The lowest few of each spin were then relaxed in PBE0-D3(BJ), which also gave the harmonic vibrations. That used x2c-TZVPPall on C and H, and the energies' basis on other atoms.", "energies": "Single points on those structures, each with a search for lower electronic states, in x2c-TZVPPall (quadruple zeta from K on) with added diffuse functions, and with no counterpoise correction. Open shells are unrestricted, and so is a singlet where that lowers it. Each species has the spin that is lowest in ωB97M-V, which is the main method. ωB97M(2) is a double hybrid.", "CCSD(T)": "On restricted Hartree–Fock orbitals, in x2c-TZVPPall, plus MP2's change on going to x2c-QZVPPall with added diffuse functions. Hf to Hg instead have cc-pwCVTZ-PP and cc-pwCVQZ-PP, with core potentials. The valence is correlated, with any shells just under it, and the rest is frozen. It isn't extrapolated to a complete basis.", "thermal_terms": "An ideal gas at 1 bar, of rigid rotors with PBE0-D3(BJ)'s unscaled harmonic vibrations. The entropy of modes under about 100 cm⁻¹ is damped by Grimme's formula. Only one conformer counts, so entropies and free energies of floppy molecules are rough. All the methods share these terms, and the spin–orbit shift.", "charges_and_bond_orders": "Intrinsic charges and spin populations come from the DFT code's own form of intrinsic atomic orbitals, and bond orders are Wiberg–Mayer indices in similar orbitals.", "spin_orbit_coupling": "Only degenerate radicals' first-order lowering is counted, from their PBE0 orbitals, or for a free atom from the DFT code's built-in PBE atom."}, "check_against_measurements": "This reaction counts as unchecked, as the check had too few cases like it. On 16 measured enthalpies of reductive elimination (of H2, CH4, SiH4 or a halogen, mostly from groups 13 and 14), ωB97M-V is off by a mean of 11 kJ/mol (3.7%), and passes the marks that were set beforehand.", "check_of_the_search": "Of 139 random reactions that were searched again, with 2.5 times the effort and other random starts, 0 of 263 species and 2 of 32 saddles came out over 4 kJ/mol lower. The largest fall in a barrier was 41 kJ/mol (13%). The reaction enthalpies moved by a mean of 0.1 kJ/mol (0.04%). That leaves out 1 whose repeat hadn't ended.", "doubts": ["Te has a degenerate ground state, whose spin–orbit lowering (about 27 kJ/mol to first order) is treated only roughly, and may be missed in part or wholly. Every method shares that error."], "products_less_reactants": {"enthalpy_at_298_K_kJ_per_mol": {"ωB97M-V": 43.9, "PBE0-D3(BJ)": 53.9, "r²SCAN-D4": 49.8, "ωB97M(2)": 53.2, "CCSD(T)": 46.9}, "agreement": "The 5 values agree on its sign. They span 10 kJ/mol, or 23% of ωB97M-V's.", "its_parts_kJ_per_mol": {"ωB97M-V electronic energy": 63.6, "spin–orbit shift": -26.6, "PBE0-D3(BJ) zero-point energy": 5.3, "heating to 298 K": 1.6}, "PBE0-D3(BJ)_entropy_at_298_K_J_per_mol_K": 107, "ωB97M-V_Gibbs_energy_at_1_bar_kJ_per_mol": {"298 K": 12, "500 K": -11, "700 K": -34}, "D3(BJ)_dispersion's_part_of_PBE0's_value_kJ_per_mol": 5.8}, "barrier": {"path": "One step, in the reactant's spin, in which a hydrogen moves from the centre to the ligand, which leaves. No other mechanism was searched, and one may be faster. No saddle in the product's spin was searched, nor the crossing to it, so the real rate may be higher or lower by powers of ten.", "search": "It's the lowest found in 16 tries with the learned potential OrbMol-v2, refined in PBE0-D3(BJ). It was followed downhill to both sides in PBE0-D3(BJ) too.", "check_against_measurements": "This reaction counts as unchecked, as the check had too few cases like it. A check on 9 measured activation energies (of β-hydride elimination from alkyls of B, Al and Ga, and of the decay of SiH4, Si2H6 and GeH4) missed its marks, as only 5 gave a saddle in PBE0. With ωB97M-V added for such saddles, 9 of the same cases give one, and ωB97M-V is off by a mean of 10 kJ/mol (6.3%), and most on Si2H6, whose saddle lies under its products. Its changes between like molecules are 83% off, and too few are clear for a verdict.", "notes": ["The saddle is a singlet, and leads to products of that spin or to their complex. Reaching the triplet product needs a change of spin, and a saddle in that spin may lie lower."], "from_the_separate_reactants_to_the_saddle_without_tunnelling": {"enthalpy_at_298_K_kJ_per_mol": {"ωB97M-V": 170.0, "PBE0-D3(BJ)": 161.2, "r²SCAN-D4": 155.9, "ωB97M(2)": 169.5, "CCSD(T)": 166.8}, "agreement": "The 5 values agree on its sign. They span 14 kJ/mol, or 8% of ωB97M-V's.", "its_parts_kJ_per_mol": {"ωB97M-V electronic energy": 181.6, "spin–orbit shift": -4.6, "PBE0-D3(BJ) zero-point energy": -5.8, "heating to 298 K": -1.2}, "PBE0-D3(BJ)_entropy_at_298_K_J_per_mol_K": -2, "ωB97M-V_Gibbs_energy_at_1_bar_kJ_per_mol": {"298 K": 171, "500 K": 171, "700 K": 171}, "D3(BJ)_dispersion's_part_of_PBE0's_value_kJ_per_mol": -0.1}, "saddle_in_PBE0-D3(BJ)": {"imaginary_wavenumber_cm⁻¹": 1382, "breaking": [{"bond": "Te–H", "length_Å": 1.797, "order": 0.6}, {"bond": "Te–N", "length_Å": 2.19, "order": 0.68}], "forming": [{"bond": "N–H", "length_Å": 1.367, "order": 0.33}], "moving_hydrogen's_intrinsic_charge_e": 0.23, "centre's_intrinsic_charge_e": 0.08, "atoms_Å": "Te 0.000 0.000 0.000; H -1.239 -1.110 0.681; O -2.105 0.335 3.466; C -1.433 -0.183 2.678; N -0.716 -0.805 1.907"}}, "rates": {"method": "Transition-state theory for this one path, with no tunnelling or recrossing. It's capped where the step or its reverse would outrun the collisions of hard spheres 5 Å across. No saddle in the product's spin was searched, nor the crossing to it, so the real rate may be higher or lower by powers of ten. It's the forward rate alone, in the high-pressure limit, so a small molecule at a reactor's pressure can be far slower, and a surface far faster. The rates aren't checked against measurements, and an error of 10 kJ/mol changes one 8-fold at 300 °C. The methods share their entropies, whose error can be tenfold too, and isn't in the spread.", "200 °C": {"log10_of_the_rate_per_s": {"ωB97M-V": -5.9, "PBE0-D3(BJ)": -4.9, "r²SCAN-D4": -4.3, "ωB97M(2)": -5.8, "CCSD(T)": -5.5}, "spread_across_methods_in_powers_of_ten": 1.6, "in_ωB97M-V": {"set_by": "the saddle", "ΔH_kJ_per_mol": 169, "log10_of_the_prefactor_of_exp(−ΔH/RT)_per_s": 12.8}}, "300 °C": {"log10_of_the_rate_per_s": {"ωB97M-V": -2.5, "PBE0-D3(BJ)": -1.7, "r²SCAN-D4": -1.2, "ωB97M(2)": -2.4, "CCSD(T)": -2.2}, "spread_across_methods_in_powers_of_ten": 1.3, "in_ωB97M-V": {"set_by": "the saddle", "ΔH_kJ_per_mol": 169, "log10_of_the_prefactor_of_exp(−ΔH/RT)_per_s": 12.9}}, "400 °C": {"log10_of_the_rate_per_s": {"ωB97M-V": -0.1, "PBE0-D3(BJ)": 0.6, "r²SCAN-D4": 1.0, "ωB97M(2)": -0.1, "CCSD(T)": 0.1}, "spread_across_methods_in_powers_of_ten": 1.1, "in_ωB97M-V": {"set_by": "the saddle", "ΔH_kJ_per_mol": 168, "log10_of_the_prefactor_of_exp(−ΔH/RT)_per_s": 12.9}}}, "species": [{"species": "TeH(NCO)", "name": "hydrido(isocyanato)tellurium", "formula": "CHNOTe", "spin": "singlet", "starts_relaxed": {"by the learned potential": 24, "by DFT, until clearly higher": 4}, "in_PBE0-D3(BJ)": {"bonds_to_the_centre": [{"ligand": "H", "count": 1, "distances_Å": {"Te–H": 1.657}, "bond_order": 0.98, "relaxed_force_constant_N_per_m": 274, "ligand's_intrinsic_charge_e": 0.0}, {"ligand": "NCO", "count": 1, "distances_Å": {"Te–N": 2.007}, "bond_order": 0.8, "relaxed_force_constant_N_per_m": 258, "ligand's_intrinsic_charge_e": -0.43}], "angles_degrees": {"H–Te–N": [91]}, "centre's_charge_e": {"intrinsic": 0.43, "Bader": 0.79}, "dipole_moment_D": 2.76, "highest_filled_level_eV": -6.63, "orbital_gap_eV": 4.38, "zero_point_energy_kJ_per_mol": 51.3, "entropy_at_298_K_J_per_mol_K": 314, "strongest_harmonic_infrared_bands_[cm⁻¹,km/mol]": [[466, 23], [604, 18], [678, 16], [2160, 35], [2345, 1488]], "atoms_Å": "Te 0.000 0.000 0.000; H -0.204 -1.530 -0.603; O -1.662 0.719 3.603; C -1.326 0.173 2.629; N -1.027 -0.475 1.658"}}, {"species": "Te", "name": "tellurium atom", "formula": "Te", "spin": "triplet", "⟨S²⟩_in_ωB97M-V": 2.003, "spins_tried": ["singlet", "triplet"], "electronic_energies_of_other_low_spins_over_this_one_kJ_per_mol": {"broken-symmetry singlet (a mixture of spins, with ⟨S²⟩ = 1.01 in ωB97M-V)": {"ωB97M-V": 29.7, "PBE0-D3(BJ)": 32.4, "r²SCAN-D4": 31.2, "ωB97M(2)": 35.5}}, "in_PBE0-D3(BJ)": {"centre's_intrinsic_spin_population": 2.0, "dipole_moment_D": 0.0, "highest_filled_level_eV": -6.29, "orbital_gap_eV": 2.26, "zero_point_energy_kJ_per_mol": 0.0, "entropy_at_298_K_J_per_mol_K": 183, "atoms_Å": "Te 0.000 0.000 0.000"}}, {"species": "HNCO", "name": "isocyanic acid", "formula": "CHNO", "smiles": "N=C=O", "spin": "singlet"}], "run_times": ["search over shapes, conformers and spins, with the learned potential OrbMol-v2, 2 runs (4 to 5 atoms): 16 to 31 s each on 4 vCPUs (AMD EPYC).", "PBE0-D3(BJ) relaxations and vibrations, in the DFT code, 3 runs (1 to 5 atoms): 28 to 163 s each on 4 vCPUs (AMD EPYC).", "single points in four functionals, with PBE0's charges and bond orders, in the DFT code, 5 runs (1 to 5 atoms): 12 to 103 s each on 4 vCPUs (AMD EPYC, Intel Xeon).", "PBE0 single points without and with spin–orbit coupling, in the DFT code, 4 runs (1 to 5 atoms): 5 to 17 s each on 4 vCPUs (AMD EPYC, Intel Xeon).", "CCSD(T) in a triple-zeta basis, and MP2 in a quadruple-zeta one, in the DFT code, 2 runs (5 atoms): 21 to 24 s each on 8 vCPUs (AMD EPYC).", "CCSD(T) in a triple-zeta basis, and MP2 in a quadruple-zeta one, in the DFT code, 2 runs (1 to 4 atoms): 8 to 10 s each on 4 vCPUs (AMD EPYC).", "search for the saddle point, with the learned potential OrbMol-v2 (5 atoms): 53 s on 4 vCPUs (AMD EPYC).", "PBE0-D3(BJ) saddle search and vibrations, in the DFT code (5 atoms): 195 s on 4 vCPUs (AMD EPYC)."]}